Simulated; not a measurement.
{"formula": "InP", "space_group": "F-43m", "property": "point defect", "of": {"defect": "interstitial Mg"}, "method": {"name": "HSE06 supercell at one k-point, with the atoms relaxed from where r²SCAN+rVV10 left them after a search in PBEsol, and corrected for its size", "program": "VASP 6.6.1, with our DFT code for the band gap and the permittivities, and pydefect 0.10.1 for the correction", "known_error": "This sort of defect wasn't checked systematically, but donors' levels deeper than 0.1 eV were 0.3 eV from measured ones on average, and anion vacancies' 0.5 eV; those tests had no relaxation in the hybrid. This method failed a later check on impurities of many sorts, though it would have passed without the cases in Ge. It missed 11 of 52 measured levels, and we allowed at most a fifth. With each missed one put at a band edge, it was off by 17% of the gap on average, and a guess of mid-gap by 24%. That leaves out 54 more, which it hadn't settled or hadn't been run for. Of the 33 in hosts other than Ge it missed 2, and was off by 9%, against that guess's 24%."}, "notes": ["Charges from +2 to 0 were calculated, in a supercell of 54 atoms whose images lie 12.5 Å apart. There, at one mean-value k-point, away from Γ, VASP relaxed eight defect structures with PBEsol, and then, with r²SCAN+rVV10, the best at each charge that the defect held. A relaxation stops, often at its first step in the second functional, once it is predicted to gain under 4 meV more in the first or 8 meV in the second, and that gain is counted. One that runs out of steps may have up to 50 meV left. The size correction (after Kumagai and Oba) uses a static permittivity of 12.5.", "Only its likeliest places were calculated, so a lower one may have been missed. Only the nearest neighbours are listed, so longer bonds may be left out."], "caution": "Some of these results are doubtful; see the notes after them.", "values": {"stable_charges": null, "transition_levels": null}, "structure": {"cell": {"a": 5.886}, "sites": [["In", "4a", 0, 0, 0], ["P", "4c", 0.25, 0.25, 0.25]], "relaxed_in": "r²SCAN+rVV10", "starting_structure": "a measured one from the Crystallography Open Database"}, "ground_state": {"method": "r²SCAN+rVV10", "program": "our DFT code", "energy_above_hull_meV_per_atom": 0, "magnetic_order": "none"}, "notes_on_the_results": {"notes": ["The defect's levels aren't settled, since at a charge of 0 the whole cell rearranged. Started from the same rearrangement, the perfect supercell gains nothing that matters in PBEsol, so the rearrangement is the defect's own, and reaches too far for this cell. The study goes on without counting those runs of the defect, so none of the numbers below is settled. That leaves no calculated state at a charge of 0, though one there may be stable. It may lie far lower, so any formation energy below may be far too high, and any charge beyond those that were calculated is a guess.", "VASP then relaxed the perfect cell and three of the defect's structures in HSE06, on the same lattice but without dispersion forces. The perfect cell's atoms hardly moved. The valence-band top is the perfect cell's highest level, moved by r²SCAN's step from its k-point to the true top, and the gap of 1.4 eV is HSE06's by our DFT code.", "As the Fermi level rises through the gap, the defect's charge goes from +2 to +1, then 0. (+2/+1) is shallow: no deeper state of its electron was found, and a hydrogen-like model with a calculated band mass of 0.097 free-electron masses binds it by roughly 0.034 eV. (+1/0) isn't settled: at a charge of 0, a state that holds its electron may be missing. It isn't known whether the defect can turn negative.", "Counting from the valence-band top, the study from r²SCAN+rVV10's energies, in the same gap, has (+2/+1) shallow, about 0.034 eV from the conduction-band bottom by a hydrogen-like model; (+1/0) not settled.", "At a charge of +2, it has 4 P at 2.54 Å and 1 In at 3.08 Å.", "The defect's own relaxation in HSE06 gained 0.00 eV at +2 and 0.00 eV at +1.", "At a charge of 0 at least one starting structure didn't settle, or rearranged the whole cell, and is left out.", "These further numbers aren't settled. A state at a charge of 0 isn't counted, since the whole cell rearranged before the hybrid's own relaxation. If it is counted, then by HSE06's own states, at +2, +1 and 0, (+1/0) lies 1.28 eV inside the conduction band, and the uncounted state at a charge of 0 misses being stable by 1.66 eV. The energy of so spread an electron depends on the cell. At its one k-point, the perfect crystal's lowest empty level lies 1.22 eV above the conduction-band bottom, and the electron gains up to 0.10 eV by exchange with itself.", "No functional gave this defect settled charges or levels, so there are none to compare.", "Across a series of dopants between the atoms in this crystal, r²SCAN+rVV10, HSE06 and DD-RSH-CAM agree on the trend of the levels that all three give as values. Among 13 dopants, 31 pairs of those levels have the same charges and lie at least 5% of the gap apart in some functional, and all three put 31 of these pairs in the same order. That leaves out any level that one of them doesn't settle, on which they may agree less. On whether a dopant can turn positive, negative, both or neither anywhere in the gap, they agree for 12 of the 13 whose stable charges all three give.", "The remaining notes are on the crystal's structure and ground state.", "At its size, the gap in r²SCAN+rVV10 is typically 20 to 40% too narrow, by our tests, and can be under half the real one."]}, "run_times": {"this_property": ["Our DFT code, r²SCAN single point, 2 runs (2 atoms): 2 s (6×6×6 k-mesh) and 3 s (9×9×9 k-mesh) on 4 vCPUs (Intel Xeon).", "Our DFT code, r²SCAN single point with band energies, 3 runs (2 atoms): from 4 s (7×7×7 k-mesh, bands at 4 k-points) to 7 s (6×6×6 k-mesh, bands at 45 k-points) on 4 vCPUs, summing to 17 s.", "Our DFT code, HSE06 single point with band energies (2 atoms, 7×7×7 k-mesh, bands at 2 k-points): 11 s on 16 vCPUs (AMD EPYC).", "Our DFT code, r²SCAN DFPT Γ-point phonons, permittivity and Born charges with their ground state (2 atoms, 432 k-points, 2,000-point k-mesh for the density and further k-points of its own for the field's response): 14 s on 4 vCPUs (AMD EPYC).", "pydefect, finite-size charge corrections, 11 runs: 1 to 2 s each on 4 vCPUs (AMD EPYC), summing to 20 s.", "Its runs, timed or not, include those on the perfect crystal, and the semilocal search for the defect's structures."]}}